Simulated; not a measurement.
{"formula": "BaMgVF7", "space_group": "P2_1/c", "property": "relaxed structure and formation energy", "method": {"name": "r²SCAN+U (U = 1 eV on V)", "program": "dft", "known_error": "On oxides and halides with a U in our tests, it missed measured formation enthalpies by 0.03 eV per atom and volumes by 1% on average. Its competing phases and elements may have used any of our builds. Put on one zero, their energies agreed within 0.13 meV per atom in nine of ten, but about one magnetic run in fifty ended in another state."}, "notes": ["A learned potential took the relaxation's first steps, and DFT finished it. No distortion of lower symmetry was looked for, except any that an order of spins or orbitals brings, so the crystal may be unstable against one.", "The hull is built from a list of measured and predicted phases of these elements, in the same method. Most of those were relaxed by a learned potential and then loosely by DFT, which in a few left the potential's cell as it was.", "The energies of the metals with a U, and of O₂, F₂ and Cl₂, each have a shift that is fitted to measured formation enthalpies.", "In our tests on fluorides of Cr and Co, the method favoured the metal's higher valence by about 0.2 eV per metal atom, which bears on the energy above the hull.", "A label such as F1 counts that element's sites, in the structure's order.", "The formation energy is relative to bcc Ba, hcp Mg, V's fitted energy and F₂'s fitted energy.", "Our list of phases has no other structure of this formula, so none was compared.", "The relaxed crystal is itself among the listed phases, one from the Materials Project.", "In our tests on five chlorides and bromides, the gap in r²SCAN with a U was up to 1.5 eV too narrow. We have tested no fluoride, whose gap may be several eV too narrow.", "r²SCAN+U can choose the wrong magnetic order, or give one to a crystal that really has none."], "caution": "Some of these results are doubtful; see the notes after them.", "structure": {"cell": {"a": 5.581, "b": 9.825, "c": 9.559, "beta": 93.16}, "sites": [["Ba", "4e", 0.2331, 0.1801, 0.0006], ["Mg", "4e", 0.1926, 0.6044, 0.8108], ["V", "4e", 0.3058, 0.613, 0.1876], ["F", "4e", 0.0214, 0.7175, 0.2524], ["F", "4e", 0.1121, 0.5405, 0.6269], ["F", "4e", 0.1303, 0.047, 0.6303], ["F", "4e", 0.241, 0.6907, 0.0015], ["F", "4e", 0.3804, 0.0512, 0.3746], ["F", "4e", 0.3864, 0.5454, 0.3678], ["F", "4e", 0.4704, 0.719, 0.7453]], "relaxed_in": "r²SCAN+U (U = 1 eV on V)", "before_relaxation": {"source": "a calculated one from the Materials Project", "space_group": "P2_1/c", "cell": {"a": 5.661, "b": 10.03, "c": 9.728, "beta": 92.97}, "sites": [["Ba", "4e", 0.2355, 0.1792, 0.0012], ["Mg", "4e", 0.1937, 0.6041, 0.8105], ["V", "4e", 0.3067, 0.6121, 0.188], ["F", "4e", 0.0253, 0.713, 0.2492], ["F", "4e", 0.1137, 0.5417, 0.6265], ["F", "4e", 0.128, 0.0524, 0.6305], ["F", "4e", 0.2424, 0.6894, 0.0009], ["F", "4e", 0.3847, 0.0518, 0.3746], ["F", "4e", 0.3881, 0.5423, 0.3682], ["F", "4e", 0.4734, 0.718, 0.7496]]}}, "values": {"formation_energy_eV_per_atom": -3.725, "energy_above_hull_meV_per_atom": 8, "band_gap_eV": 1.83, "gap_is_direct": true, "least_direct_gap_eV": 1.83, "density_g_per_cm3": 4.39, "volume_Å3_per_atom": 13.08, "magnetic_order": "ferromagnetic", "kind_of_order_is_decided_in_this_method": false, "net_moment_μB_per_formula_unit": 2.0, "dimensions_of_bonding": 3, "is_polar": false, "nearest_neighbours_Å": {"V–F": 1.88, "Mg–F": 1.9, "Ba–F": 2.59}, "neighbours": {"Ba": "12 F at 2.59 to 3.20 Å [BaF₁₂ anticuboctahedron; 2 more F at 3.79 to 3.84 Å]", "Mg": "6 F at 1.90 to 2.06 Å [MgF₆ octahedron, angles 78 to 100°]", "V": "6 F at 1.88 to 2.02 Å [VF₆ octahedron, angles 81 to 96°]", "F1, F4 and F7": "1 V at 1.95 to 2.02 Å, 1 Mg at 2.02 to 2.06 Å and 2 Ba at 2.85 to 3.20 Å", "F2": "1 Mg at 1.90 Å and 2 Ba at 2.59 and 2.61 Å", "F3 and F5": "1 V at 1.92 to 1.98 Å, 1 Mg at 1.93 to 2.00 Å and 1 Ba at 3.02 to 3.03 Å", "F6": "1 V at 1.88 Å and 2 Ba at 2.71 and 2.75 Å"}, "shortest_distances_of_other_pairs_Å": {"Mg–V": 3.09, "Ba–Mg": 3.72, "Ba–V": 3.81}, "lowest_mixture_of_other_formulas": [{"formula": "BaVF5", "space_group": "P2_12_12_1", "share_of_atoms": 0.7, "formation_energy_eV_per_atom": -3.684, "structure_is_by_analogy": true}, {"formula": "MgF2", "space_group": "P4_2/mnm", "share_of_atoms": 0.3, "formation_energy_eV_per_atom": -3.849, "structure_is_from": "the Materials Project"}], "energy_above_that_mixture_meV_per_atom": 8}, "notes_on_the_results": {"notes": ["The lowest orders that were compared lie within 1 meV per magnetic atom of each other, so in this method the crystal would order only below about 10 K, if at all, unless other pairs of spins couple more strongly.", "Through its 12 F, Ba shares faces with 1 Mg and 1 V, edges with 4 Ba, 2 Mg and 2 V, and corners with 2 Ba, 3 Mg and 3 V. Through its 6 F, Mg shares a face with 1 Ba, edges with 2 Ba and 1 V, and corners with 3 Ba and 3 V. Through its 6 F, V shares a face with 1 Ba, edges with 2 Ba and 1 Mg, and corners with 3 Ba and 3 Mg.", "The magnetic order is undecided, since the lowest states are too close to rank with confidence.", "Occupations of the d shells' natural orbitals, out of 1 for each spin, with U = 1 eV on V: V, majority 0.99 × 2, 0.23, 0.17, 0.12 and minority 0.19, 0.16, 0.09, 0.07 × 2.", "The electrons with a U may settle in several states, and this is the lowest that a search found in this cell.", "The band gap is direct, at the zone-boundary point k = (0.5, 0, 0). Both edges of the gap belong to the majority spin. Here k is in the reciprocal axes of the conventional cell."]}, "run_times": {"relaxation_and_ground_state": ["The learned potential PET-OMat, first guess at the structure, which DFT may not use (40 atoms): 9 s on 4 vCPUs (Intel Xeon).", "r²SCAN+U single point, 23 runs (spin-polarised): from 13 s (40 atoms, 12 k-points, light settings) to 3.7 min (40 atoms, 84 k-points) on 16 vCPUs (AMD EPYC), summing to 19 min.", "r²SCAN+U single point (40 atoms, 20 k-points, light settings): 23 s on 4 vCPUs (AMD EPYC).", "r²SCAN+U search for the lowest filling of the orbitals, 2 runs (40 atoms, 6 k-points, spin-polarised, light settings): 6.7 to 12 min each on 4 vCPUs (AMD EPYC).", "r²SCAN+U relaxation (40 atoms, 20 k-points, spin-polarised, 12 steps): 96 s on 16 vCPUs (AMD EPYC).", "r²SCAN+U single point with band energies, 2 runs (40 atoms, 84 k-points, spin-polarised): 37 s (bands at 5 k-points) and 88 s (bands at 77 k-points) on 16 vCPUs (AMD EPYC).", "Together these used 7.2 vCPU-hours."]}}